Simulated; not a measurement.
{"formula": "Y3Al2Sn2", "space_group": "Immm", "property": "optical response and colour of a metal", "method": {"name": "r²SCAN", "program": "dft", "known_error": "In our tests on 21 metals, its reflectance near 633 nm missed the measured one by 4 percentage points in the median, but by 19 to 28 in copper, TiN and AuAl₂, and in an earlier test by 38 in VN."}, "notes": ["The spectrum is that of independent particles, without local fields or spin–orbit coupling. The free electrons' damping isn't calculated, but taken as 0.1 eV. The transitions between bands are smeared by 0.1 eV, and their lifetimes, which would smooth peaks and dips, are left out.", "A reflectance is a flat surface's at normal incidence, and the colour is that of its mirror reflection in daylight. They and ε are means over polarisations. The film is free-standing and has that mean ε, and the sunlight is AM1.5G. The sphere is far smaller than the wavelength, and a value for a range is a mean over photon energy.", "The lowest plasmon is taken as the first energy at which ε₁ rises through zero with an ε₂ under 2, or under 5 if that zero is sharp. The strongest peak of energy loss can lie far higher. Over 8 eV ε₁ often grazes zero, so the plasmon can be many eV wide, and another zero could have counted. Its energy hasn't been tested against measurement."], "structure": {"cell": {"a": 4.25, "b": 4.374, "c": 19.123}, "sites": [["Y", "2a", 0, 0, 0], ["Y", "4j", 0.5, 0, 0.1848], ["Al", "4i", 0, 0, 0.4355], ["Sn", "4j", 0.5, 0, 0.3501]], "relaxed_in": "r²SCAN", "starting_structure": "a calculated one from the Alexandria database"}, "values": {"unscreened_plasma_energy_of_free_electrons_eV": 3.14, "least_unscreened_plasma_energy_over_polarisations_eV": 2.7, "polarisation_of_plasmon_and_onset": "along a", "lowest_plasmon_eV": 13.67, "interband_onset_eV": null, "reflectance_percent": {"450 nm": 46, "550 nm": 52, "633 nm": 50, "650 nm": 49}, "permittivity_at_633_nm": {"ε1": 7.9, "ε2": 20}, "interband_ε2": {"0.5 eV": 26, "0.75 eV": 21, "1 eV": 14, "1.25 eV": 12, "1.5 eV": 14, "2 eV": 20, "3 eV": 13, "5 eV": 9.0}, "colour_CIELAB": {"L*": 76, "a*": -2, "b*": 4, "C*": 5}, "sunlight_absorbed_by_an_opaque_piece_percent": 52, "daylight_through_a_10_nm_film_percent": 23, "width_of_hyperbolic_range_eV": 0.0, "absorption_of_a_small_sphere_in_water_um2_per_um3": {"400 to 700 nm": 14, "700 to 1350 nm": 5.6}, "mean_interband_ε2_from_800_to_2500_nm": 16}, "ground_state": {"method": "r²SCAN", "program": "dft", "energy_above_hull_meV_per_atom": 58, "magnetic_order": "none"}, "notes_on_the_results": {"notes": ["The free electrons' plasma energy is 3.14 eV (3.8 along a, 2.7 along b and 2.8 along c). The plasmon is given for light polarised along a, where the crystal conducts best. That polarisation's ε₁ first rises through zero at 0.96 eV, but with an ε₂ of 13 that is too damped to count as a plasmon. The lowest zero that is sharp, or has little loss, is the plasmon at 13.67 eV.", "Up to 8 eV, the mean ε₂ of the transitions between bands has a local peak of 21 at 2.2 eV. For light polarised along a, the ε₂ of the transitions between bands is already over 1 at 0.3 eV, the lowest energy that is looked at, so no onset is given. A clear window, in which it stays under 1 just above the plasmon, is looked for only where the plasmon lies under 5 eV.", "At 633 nm, by axis, ε is −0.38 + 24i along a, 8.7 + 15i along b and 15 + 19i along c. Depending on the polarisation, it reflects 57% along a, 44% along b and 48% along c, a contrast of 13 points.", "The absorption of a small sphere of it in water has no strong, clear peak between 0.5 and 5 eV, but rises to 59 μm² per μm³ by 5 eV. The sphere's plasmon needs ε₁ near −3.5 and a small ε₂.", "From 1.93 eV to 3.02 eV, ε₁ is negative for one polarisation and positive for another, and that is the widest of several such stretches. But to count as hyperbolic it has to be larger in size than ε₂ in both, and no such range is 0.05 eV wide. Within that stretch it comes nearest at 2.44 eV, where ε is −0.06 + 15i along a, 5.2 + 14i along b and −2.6 + 20i along c."]}, "run_times": {"this_property": ["r²SCAN single point with independent-particle optics (7 atoms, 392 k-points, 196-point k-mesh for the optics, 100 bands, k·p interpolation between the k-points): 59 s on 4 vCPUs (AMD EPYC)."]}}